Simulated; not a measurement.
{"fragment": "ZnCl", "formula": "ZnCl", "face": "Mo(110)", "about": "Part of a network of reactions for the thermal atomic layer deposition of Mo on itself. The slab was cut from the crystal at rev-vdW-DF2's lattice (a = 3.149 Å), and is 6.7 Å thick, with its lowest 50% of atoms held. In rev-vdW-DF2's tests of this slab with Cl, CO and an adatom, a finer k-mesh than the energies' moved an energy of adsorption by up to 0.03 eV (1.5%), a wider cell (where the site was the same) by 0.02 eV (0.8%), and more held layers by 0.02 eV (0.9%), where the percentages are of those energies' mean size. ", "method": "Plane-wave PAW DFT. rev-vdW-DF2 made the structures and vibrations, from starts that learned potentials proposed, and r²SCAN+rVV10, optB88-vdW and RPBE are single points on those structures. optB88-vdW is close kin to rev-vdW-DF2, so their agreement shows little, and RPBE has no dispersion, so it binds large fragments too weakly. A star marks what is adsorbed. Each fragment is alone in its cell on a clean face, where a film that grows is crowded and rough. Energies are electronic, with no zero-point energy unless they say so. The slab is Mo64, with its lowest 32 atoms held, in a cell of 1.12 nm² by 25 Å, with a dipole correction. Its k-mesh is 2×2 shifted for structures and 3×3 for energies, which are extrapolated from a Gaussian smearing of 0.2 eV. Each energy had a search for lower electronic states. rev-vdW-DF2's also tested for a magnet, and the other methods have spin only where it found one. Free molecules and solids were relaxed in rev-vdW-DF2 too, in cells and meshes of their own, and each method has one cutoff for them and the slab. Atoms count as bonded within 1.22 times the sum of their covalent radii plus 0.1 Å, and hollows of different stacking aren't told apart. Wavenumbers are with the slab held still, so by the reduced mass the stretch of a bond to one of its atoms is too low, by up to about half where that atom is much the lighter.", "search": "The learned potential PET-MAD relaxed 40 starts, which were made by docking it at random sites. It then tried 16 changes to the lowest. Another learned potential relaxed 48 more starts. DFT relaxed 3 of the proposed structures.", "known_errors": ["Against 9 binding energies of H, O and small molecules on Ru, Rh and Ir, derived from measurements, the mean absolute error was 0.33 eV (29% of the mean size) in rev-vdW-DF2, 0.49 (43%) in r²SCAN+rVV10, 0.33 (29%) in optB88-vdW and 0.29 (25%) in RPBE. In rev-vdW-DF2, all of them were too strong. RPBE's error is mostly that of NH₃ and two alkanes, which it binds too weakly or not at all. In rev-vdW-DF2, 7 differences between them of over 0.2 eV (0.61 on average) were 25% off, and 100% had the right sign. So rev-vdW-DF2 missed our pass mark (0.2 eV and 25%, with differences under 50% off and 85% right in sign). Trends between faces are barely tested. No measured case had a halogen, a precursor or a large ligand, or was on Mo or a compound.", "In all 26 whole reactions that were checked against tabulated enthalpies (of metal halides, carbonyls and RuO₄), all four methods put the way from the gaseous precursor to the film too far uphill, by a mean 1.6 to 1.9 eV a molecule (47% to 57% of the mean size). Their spread doesn't show this error, and how it's shared among the steps is unknown.", "A random 75 early fragments were searched again, about three times as hard and from another seed. In rev-vdW-DF2 that found a state over 0.1 eV lower (3% of a mean formation energy) in 6 of them, by at most 0.8 eV. The larger ones among them had had about 50 to 65 starts on PET-MAD, where later ones have 112."], "first_starts_that_became_something_else_on_PET-MAD": {"Zn* + Cl*": 27}, "formation_energy_eV": {"reaction": "Zn(solid) + HCl(g) → ZnCl* + 0.5 H2(g)", "rev-vdW-DF2": -1.89, "r²SCAN+rVV10": -1.88, "optB88-vdW": -1.98, "RPBE": -1.5, "range": "0.48 eV, 26% of their mean size (0.10 eV without RPBE)", "signs": "agree"}, "in_rev-vdW-DF2": {"bonded": "Zn to 3 Mo; Cl to 1 Mo", "bonds_to_the_slab_Å": {"Zn1–Mo(s)": [2.63, 2.77, 2.78], "Cl2–Mo(s)": [2.51]}, "own_bonds_Å": {"Zn1–Cl2": 2.42}, "bader_charge_e": -0.46, "bader_charges_e": {"Zn1": 0.13, "Cl2": -0.59}, "work_function_eV": {"clean": 4.84, "with_it": 4.75}, "d_band_centre_of_the_bonded_atoms_when_clean_eV": -0.21, "largest_move_of_a_slab_atom_Å": 0.15, "wavenumbers_cm-1": "18 56 76 132 166 227", "poses_and_their_eV_above_it_on_the_structures_mesh": [["Zn to 3 Mo; Cl to 1 Mo", 0.0], ["Zn to 3 Mo", 0.3]], "structure_Å": "Zn1 0.00 0.00 2.11; Cl2 -1.92 1.38 2.59; Mo(s) -1.48 -0.96 -0.04; Mo(s) 1.34 -0.95 0.05; Mo(s) 0.42 1.72 -0.03; Mo(s) -2.38 1.69 0.14"}, "doubts": ["Some of these results are doubtful; see the notes after them."], "notes_on_the_results": {"doubts": ["In DFT 1 of its 3 starts didn't stay whole, and the lowest of those became Zn* + Cl*, so this minimum may be a high and short-lived one, whose energy is no guide to how strongly the face binds it."]}, "run_times": ["a search for a fragment's poses with the learned potential PET-MAD (66 atoms): 166 s on 16 vCPUs (Intel Xeon).", "relaxations with a learned potential, and not DFT (66 atoms): 5 s on one shared H100.", "rev-vdW-DF2 relaxation of a slab, 4 runs (64 to 66 atoms): 29 to 170 s each on 16 vCPUs (AMD EPYC, Intel Xeon).", "rev-vdW-DF2 single point on a slab, with a search for lower electronic states, 3 runs (64 to 66 atoms): 20 to 575 s each on 16 vCPUs (AMD EPYC, Intel Xeon).", "r²SCAN+rVV10 single point on a slab, with a search for lower electronic states, 2 runs (64 to 66 atoms): 166 to 220 s each on 16 vCPUs (AMD EPYC, Intel Xeon).", "optB88-vdW single point on a slab, with a search for lower electronic states, 2 runs (64 to 66 atoms): 41 to 78 s each on 16 vCPUs (AMD EPYC, Intel Xeon).", "RPBE single point on a slab, with a search for lower electronic states, 2 runs (64 to 66 atoms): 45 to 102 s each on 16 vCPUs (AMD EPYC, Intel Xeon).", "rev-vdW-DF2 force constants of an adsorbate by finite differences in the DFT code (66 atoms): 306 s on 16 vCPUs (Intel Xeon)."]}